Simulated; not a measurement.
{"series": "Hyperfine couplings: oxygen vacancies in amorphous In–Ga–Zn oxides with In:Ga = 3:1", "what_changes": "Zn's share of the cations, and the rate of cooling where the members' names differ in it", "about": "These values are gathered from the members' own records, and the series may have further members that aren't given here. A pair of members is compared in the methods that have both. The methods disagree on it if two put it in opposite orders, each by more than any stated margin, and it's otherwise too close to tell if one is within that margin. Signs are counted likewise. A percentage is null where the mean size is within the margin. Agreement between methods doesn't show that they're right.", "quantities": [{"quantity": "the mean over a film of the standard deviation of the whole ESR pattern at charge +1, in mT", "methods_and_checks": ["Plane-wave PAW DFT in VASP 6.6.1, with the potentials In_d, Ga_d_GW, Zn, O and H, at 450 eV, in a periodic amorphous cell of about 72 metal atoms, made self-consistent at the one k-point (¼, ¼, ¼). Each run begins with a rough one in PBEsol, which in a charged cell gives a BRMIX warning, as it starts from neutral atoms. Every run is a single point at a structure that r²SCAN relaxed in our DFT code, in a cell that a learned potential had quenched. A defect's structure is a minimum from a search about one site. It needn't be the lowest there, nor its charge the stable one. The cell has one defect for about 100 O, and a uniform background cancels any charge. Its O are matched to the perfect film's by the least movement, which also names any vacant site, and a distance from the defect is from the nearest of that site and its H. r²SCAN and LAK are meta-GGAs, and HSE06 is a screened hybrid. A hyperfine coupling, as ESR or ENDOR sees it, is between the cell's one unpaired electron and a nucleus, with the atoms at rest, scalar relativity and no spin–orbit coupling. It has an isotropic (Fermi contact) part and a dipolar one, and its principal values include both. The core's polarisation is included for O, and left out for the metals. The nuclear g-factors are 5.586 for ¹H, −0.758 for ¹⁷O, 1.231 for ¹¹⁵In, 1.344 for ⁶⁹Ga and 0.350 for ⁶⁷Zn, from PySCF's table. An atom's spin is that within its own sphere, so the atoms' spins add up to less than one, and H's small sphere holds only about 37% of a neutral H atom's. The spread is the share of the atoms over which the spin lies, by the participation ratio of their spins' sizes. The pattern's standard deviation is that in field of all the ESR lines together, resolved splittings included, from the couplings of all the cell's In, Ga and H, taken as those isotopes, over all directions, at a g of 2 and in a much greater field. It isn't one line's width, and where one nucleus gives most of it, ESR may see separate lines. In, Ga and Zn count as bonded to O within 2.65, 2.35 and 2.5 Å, and to H within 2.45, 2.2 and 2.25, and H to O within 1.3. Such a form is almost never the stable one, and many sites have none. Of about 2,100, 99% lay over the mean of the two neighbouring charges in HSE06, and a neutral H atom by 1.7 to 3.2 eV. In eight small radicals in r²SCAN, each element's largest principal values were on average within 3% of those of PySCF with all electrons. In another, whose spin lies in a p orbital of O, r²SCAN's isotropic part there was 50% too large, and HSE06's 4%. At a Zn with spin in its d shell, the core's term that is left out can exceed the isotropic coupling. In six defects' cells in r²SCAN, four k-points moved the largest isotropic coupling by at most 3%, though in three the gap closed, so a larger cell, which wasn't tried, might not hold the electron so. LAK's and HSE06's values are at r²SCAN's structure, and would differ at their own. No second code has repeated a film. Against the largest principal values at ten nuclei, of interstitial Zn in ZnSe, H in CaF₂, muonium in MgO and the radicals ZnH, GaO and InO, HSE06's median miss was 5%, with eight within 30%, which passes our bars of 15% and three quarters. r²SCAN's was 5%, and LAK's 6%. But the only Ga and In among them, in GaO and InO, were 46 and 68% too small in HSE06, 30 and 44% in r²SCAN, and 10 and 12% in LAK. We found no measured coupling of a vacancy, or in a film. Sites with no such form, which can be most of them, give no value. Two sites that lead to one form count once, and a quantity is over those that have it in all its methods. The methods share their atoms, so they can agree on a difference that is only the sample's scatter."], "members": [{"member": "In:Ga:Zn = 3:1:0, cooled at 10 K/ps", "note": "Over 16 values, with a standard error of about 33.5. In 10, the form is shallow in r²SCAN, and may ionise in a larger cell. In 2, the form lies over another that a wider search found at its site.", "r²SCAN": 151.9, "LAK": 150.9, "HSE06": 162.5}, {"member": "In:Ga:Zn = 3:1:1, cooled at 10 K/ps", "note": "Over 19 values, with a standard error of about 31.5. In 11, the form is shallow in r²SCAN, and may ionise in a larger cell. In 4, the form relaxes to another structure in HSE06. In 2, the form lies over another that a wider search found at its site.", "r²SCAN": 240.3, "LAK": 243.5, "HSE06": 259.5}, {"member": "In:Ga:Zn = 3:1:2, cooled at 10 K/ps", "note": "Over 17 values, with a standard error of about 41.1. In 9, the form is shallow in r²SCAN, and may ionise in a larger cell. In 1, the form lies over another that a wider search found at its site. In 1, the form is a separate and much higher structure. In 1, the form relaxes to another structure in HSE06.", "r²SCAN": 226.9, "LAK": 232.8, "HSE06": 246.6}], "agreement": {"margin": 58.1, "all methods": {"on_each_member's_sign": {"agree": 3, "disagree": 0}, "on_each_pair's_order": {"agree": 2, "disagree": 0, "too_close_to_tell": 1}}, "LAK against r²SCAN": {"on_each_member's_sign": {"agree": 3, "disagree": 0}, "on_each_pair's_order": {"agree": 2, "disagree": 0, "too_close_to_tell": 1}, "mean_difference": 2.7, "mean_absolute_difference_as_percent_of_the_mean_size": 1.6, "mean_absolute_difference_in_changes_between_members_as_percent_of_their_mean_size": 7.8}, "HSE06 against r²SCAN": {"on_each_member's_sign": {"agree": 3, "disagree": 0}, "on_each_pair's_order": {"agree": 2, "disagree": 0, "too_close_to_tell": 1}, "mean_difference": 16.5, "mean_absolute_difference_as_percent_of_the_mean_size": 8.0, "mean_absolute_difference_in_changes_between_members_as_percent_of_their_mean_size": 10.3}}}, {"quantity": "the mean over a film of ¹¹⁵In's isotropic coupling at the metal with the most spin at charge +1, in MHz", "methods_and_checks": ["Plane-wave PAW DFT in VASP 6.6.1, with the potentials In_d, Ga_d_GW, Zn, O and H, at 450 eV, in a periodic amorphous cell of about 72 metal atoms, made self-consistent at the one k-point (¼, ¼, ¼). Each run begins with a rough one in PBEsol, which in a charged cell gives a BRMIX warning, as it starts from neutral atoms. Every run is a single point at a structure that r²SCAN relaxed in our DFT code, in a cell that a learned potential had quenched. A defect's structure is a minimum from a search about one site. It needn't be the lowest there, nor its charge the stable one. The cell has one defect for about 100 O, and a uniform background cancels any charge. Its O are matched to the perfect film's by the least movement, which also names any vacant site, and a distance from the defect is from the nearest of that site and its H. r²SCAN and LAK are meta-GGAs, and HSE06 is a screened hybrid. A hyperfine coupling, as ESR or ENDOR sees it, is between the cell's one unpaired electron and a nucleus, with the atoms at rest, scalar relativity and no spin–orbit coupling. It has an isotropic (Fermi contact) part and a dipolar one, and its principal values include both. The core's polarisation is included for O, and left out for the metals. The nuclear g-factors are 5.586 for ¹H, −0.758 for ¹⁷O, 1.231 for ¹¹⁵In, 1.344 for ⁶⁹Ga and 0.350 for ⁶⁷Zn, from PySCF's table. An atom's spin is that within its own sphere, so the atoms' spins add up to less than one, and H's small sphere holds only about 37% of a neutral H atom's. The spread is the share of the atoms over which the spin lies, by the participation ratio of their spins' sizes. The pattern's standard deviation is that in field of all the ESR lines together, resolved splittings included, from the couplings of all the cell's In, Ga and H, taken as those isotopes, over all directions, at a g of 2 and in a much greater field. It isn't one line's width, and where one nucleus gives most of it, ESR may see separate lines. In, Ga and Zn count as bonded to O within 2.65, 2.35 and 2.5 Å, and to H within 2.45, 2.2 and 2.25, and H to O within 1.3. Such a form is almost never the stable one, and many sites have none. Of about 2,100, 99% lay over the mean of the two neighbouring charges in HSE06, and a neutral H atom by 1.7 to 3.2 eV. In eight small radicals in r²SCAN, each element's largest principal values were on average within 3% of those of PySCF with all electrons. In another, whose spin lies in a p orbital of O, r²SCAN's isotropic part there was 50% too large, and HSE06's 4%. At a Zn with spin in its d shell, the core's term that is left out can exceed the isotropic coupling. In six defects' cells in r²SCAN, four k-points moved the largest isotropic coupling by at most 3%, though in three the gap closed, so a larger cell, which wasn't tried, might not hold the electron so. LAK's and HSE06's values are at r²SCAN's structure, and would differ at their own. No second code has repeated a film. Against the largest principal values at ten nuclei, of interstitial Zn in ZnSe, H in CaF₂, muonium in MgO and the radicals ZnH, GaO and InO, HSE06's median miss was 5%, with eight within 30%, which passes our bars of 15% and three quarters. r²SCAN's was 5%, and LAK's 6%. But the only Ga and In among them, in GaO and InO, were 46 and 68% too small in HSE06, 30 and 44% in r²SCAN, and 10 and 12% in LAK. We found no measured coupling of a vacancy, or in a film. Sites with no such form, which can be most of them, give no value. Two sites that lead to one form count once, and a quantity is over those that have it in all its methods. The methods share their atoms, so they can agree on a difference that is only the sample's scatter."], "members": [{"member": "In:Ga:Zn = 3:1:0, cooled at 10 K/ps", "note": "Over 6 values, with a standard error of about 686. In 6, the form is shallow in r²SCAN, and may ionise in a larger cell.", "r²SCAN": 2433.0, "LAK": 2463.0, "HSE06": 2655.0}, {"member": "In:Ga:Zn = 3:1:1, cooled at 10 K/ps", "note": "Over 16 values, with a standard error of about 340. In 8, the form is shallow in r²SCAN, and may ionise in a larger cell. In 3, the form relaxes to another structure in HSE06. In 2, the form lies over another that a wider search found at its site.", "r²SCAN": 2424.0, "LAK": 2481.0, "HSE06": 2635.0}, {"member": "In:Ga:Zn = 3:1:2, cooled at 10 K/ps", "note": "Over 10 values, with a standard error of about 414. In 6, the form is shallow in r²SCAN, and may ionise in a larger cell.", "r²SCAN": 3156.0, "LAK": 3279.0, "HSE06": 3457.0}], "agreement": {"margin": 970.0, "all methods": {"on_each_member's_sign": {"agree": 3, "disagree": 0}, "on_each_pair's_order": {"agree": 0, "disagree": 0, "too_close_to_tell": 3}}, "LAK against r²SCAN": {"on_each_member's_sign": {"agree": 3, "disagree": 0}, "on_each_pair's_order": {"agree": 0, "disagree": 0, "too_close_to_tell": 3}, "mean_difference": 70.0, "mean_absolute_difference_as_percent_of_the_mean_size": 2.6, "mean_absolute_difference_in_changes_between_members_as_percent_of_their_mean_size": null}, "HSE06 against r²SCAN": {"on_each_member's_sign": {"agree": 3, "disagree": 0}, "on_each_pair's_order": {"agree": 0, "disagree": 0, "too_close_to_tell": 3}, "mean_difference": 245.0, "mean_absolute_difference_as_percent_of_the_mean_size": 9.2, "mean_absolute_difference_in_changes_between_members_as_percent_of_their_mean_size": null}}}, {"quantity": "the mean over a film of ⁶⁹Ga's isotropic coupling at the metal with the most spin at charge +1, in MHz", "methods_and_checks": ["Plane-wave PAW DFT in VASP 6.6.1, with the potentials In_d, Ga_d_GW, Zn, O and H, at 450 eV, in a periodic amorphous cell of about 72 metal atoms, made self-consistent at the one k-point (¼, ¼, ¼). Each run begins with a rough one in PBEsol, which in a charged cell gives a BRMIX warning, as it starts from neutral atoms. Every run is a single point at a structure that r²SCAN relaxed in our DFT code, in a cell that a learned potential had quenched. A defect's structure is a minimum from a search about one site. It needn't be the lowest there, nor its charge the stable one. The cell has one defect for about 100 O, and a uniform background cancels any charge. Its O are matched to the perfect film's by the least movement, which also names any vacant site, and a distance from the defect is from the nearest of that site and its H. r²SCAN and LAK are meta-GGAs, and HSE06 is a screened hybrid. A hyperfine coupling, as ESR or ENDOR sees it, is between the cell's one unpaired electron and a nucleus, with the atoms at rest, scalar relativity and no spin–orbit coupling. It has an isotropic (Fermi contact) part and a dipolar one, and its principal values include both. The core's polarisation is included for O, and left out for the metals. The nuclear g-factors are 5.586 for ¹H, −0.758 for ¹⁷O, 1.231 for ¹¹⁵In, 1.344 for ⁶⁹Ga and 0.350 for ⁶⁷Zn, from PySCF's table. An atom's spin is that within its own sphere, so the atoms' spins add up to less than one, and H's small sphere holds only about 37% of a neutral H atom's. The spread is the share of the atoms over which the spin lies, by the participation ratio of their spins' sizes. The pattern's standard deviation is that in field of all the ESR lines together, resolved splittings included, from the couplings of all the cell's In, Ga and H, taken as those isotopes, over all directions, at a g of 2 and in a much greater field. It isn't one line's width, and where one nucleus gives most of it, ESR may see separate lines. In, Ga and Zn count as bonded to O within 2.65, 2.35 and 2.5 Å, and to H within 2.45, 2.2 and 2.25, and H to O within 1.3. Such a form is almost never the stable one, and many sites have none. Of about 2,100, 99% lay over the mean of the two neighbouring charges in HSE06, and a neutral H atom by 1.7 to 3.2 eV. In eight small radicals in r²SCAN, each element's largest principal values were on average within 3% of those of PySCF with all electrons. In another, whose spin lies in a p orbital of O, r²SCAN's isotropic part there was 50% too large, and HSE06's 4%. At a Zn with spin in its d shell, the core's term that is left out can exceed the isotropic coupling. In six defects' cells in r²SCAN, four k-points moved the largest isotropic coupling by at most 3%, though in three the gap closed, so a larger cell, which wasn't tried, might not hold the electron so. LAK's and HSE06's values are at r²SCAN's structure, and would differ at their own. No second code has repeated a film. Against the largest principal values at ten nuclei, of interstitial Zn in ZnSe, H in CaF₂, muonium in MgO and the radicals ZnH, GaO and InO, HSE06's median miss was 5%, with eight within 30%, which passes our bars of 15% and three quarters. r²SCAN's was 5%, and LAK's 6%. But the only Ga and In among them, in GaO and InO, were 46 and 68% too small in HSE06, 30 and 44% in r²SCAN, and 10 and 12% in LAK. We found no measured coupling of a vacancy, or in a film. Sites with no such form, which can be most of them, give no value. Two sites that lead to one form count once, and a quantity is over those that have it in all its methods. The methods share their atoms, so they can agree on a difference that is only the sample's scatter."], "members": [{"member": "In:Ga:Zn = 3:1:0, cooled at 10 K/ps", "note": "Over 10 values, with a standard error of about 139. In 4, the form is shallow in r²SCAN, and may ionise in a larger cell. In 2, the form lies over another that a wider search found at its site.", "r²SCAN": 1576.0, "LAK": 1669.0, "HSE06": 1609.0}, {"member": "In:Ga:Zn = 3:1:2, cooled at 10 K/ps", "note": "Over 6 values, with a standard error of about 301. In 1, the form lies over another that a wider search found at its site. In 2, the form is shallow in r²SCAN, and may ionise in a larger cell. In 1, the form is a separate and much higher structure. In 1, the form relaxes to another structure in HSE06.", "r²SCAN": 1367.0, "LAK": 1435.0, "HSE06": 1413.0}], "agreement": {"margin": 426.0, "all methods": {"on_each_member's_sign": {"agree": 2, "disagree": 0}, "on_each_pair's_order": {"agree": 0, "disagree": 0, "too_close_to_tell": 1}}, "LAK against r²SCAN": {"on_each_member's_sign": {"agree": 2, "disagree": 0}, "on_each_pair's_order": {"agree": 0, "disagree": 0, "too_close_to_tell": 1}, "mean_difference": 80.5, "mean_absolute_difference_as_percent_of_the_mean_size": 5.5, "mean_absolute_difference_in_changes_between_members_as_percent_of_their_mean_size": null}, "HSE06 against r²SCAN": {"on_each_member's_sign": {"agree": 2, "disagree": 0}, "on_each_pair's_order": {"agree": 0, "disagree": 0, "too_close_to_tell": 1}, "mean_difference": 39.5, "mean_absolute_difference_as_percent_of_the_mean_size": 2.7, "mean_absolute_difference_in_changes_between_members_as_percent_of_their_mean_size": null}}}]}